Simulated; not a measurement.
{"material": "amorphous Si₈₉Na₁₁ oxide", "family": "silicate glasses and oxynitrides", "design": {"base": "Si", "second": "Na", "second_percent": 11, "third": null, "third_percent": 0, "fourth": null, "fourth_percent": 0, "nitrogen": 0}, "nominal_atomic_percent": {"Na": 3.88, "O": 64.73, "Si": 31.39}, "method": "The learned potential PET-MAD-S 1.6 cooled 6 melts of about 101 atoms (starting temperature 4200 to 4500 K) at 92 to 99 K/ps, with its pressure corrected to DFT's, to 45% of their starting temperature, and then to 300 K in a few ps. r²SCAN+rVV10 then relaxed each glass's atoms and volume at 0 K. Springs kept the hot anions from pairing. So fast a quench leaves more disorder than a real glass has, and the composition may really crystallise or unmix. VASP then calculated the cells in r²SCAN+rVV10 at one k-point, without spin. A cell counts as relaxed if no force is over 0.15 eV/Å. A learned potential proposes how the ions follow a strain or a field, and directions in which it slides are pinned. That can leave one cell's modulus a fifth too high. The moduli are Voigt's averages, an upper bound. Neighbours are counted within 1.32 times the cation's usual distance to its three nearest anions, and their means are over the cations. The mean bond length averages each kind of bond's median. The formation energy is from the elements' crystals and molecules, whose runs had their own cutoff and k-meshes, with no correction. The electrons' responses are plain r²SCAN's. The spectrum is of independent electrons on a finer mesh, with the empty bands raised by HSE06's shift. Tauc's line is fitted where α is 30,000 to 200,000 per cm, and no gap is given where it ends well below the cells' lowest transitions. The index is at 633 nm, from ε∞ in a finite field, with that spectrum's dispersion.", "check_against_measurements": {"summary": "Against measurements on dense films and bulk glasses of oxides and oxynitrides, this method's mean error, and its root-mean-square error in a change, were: density 1% low and 5% (45 cases); Young's modulus 18% low and 21% (29 cases); index 1% high and 3% (34 cases); dielectric constant κ 3% low and 37% (76 cases); Tauc gap 13% low and 23% (31 cases, and 1 with no value). Over amorphous materials of all sorts, they were 1% high and 2% for 50 bond lengths, and 1% high and 13% for 53 coordination numbers. No formation energy or thermal conductivity was compared.", "properties": {"density": {"bar": "met", "least_change_taken_as_resolved": "12%"}, "Young's modulus": {"bar": "missed, with an error in a change of 21% (23% among films), against a bar of 11% and 64% for predicting no change", "least_change_taken_as_resolved": "26%"}, "refractive index": {"bar": "missed, with an error in a change of 4.1% among films, against a bar of 3.5% and 19% for predicting no change", "least_change_taken_as_resolved": "7%"}, "dielectric constant κ": {"bar": "missed, with an error in a change of 37% (45% among films), against a bar of 15% and 90% for predicting no change", "least_change_taken_as_resolved": "45%"}, "Tauc gap": {"bar": "missed, with an error in a change of 23%, against a bar of 9% and 39% for predicting no change", "least_change_taken_as_resolved": "26%"}, "mean bond length": {"bar": "missed, with an error in a change of 2.7% among films, against a bar of 2% and 22% for predicting no change", "least_change_taken_as_resolved": "4%"}, "mean coordination number": {"bar": "missed, with an error in a change of 13% (15% among films), against a bar of 10% and 69% for predicting no change", "least_change_taken_as_resolved": "17%"}}}, "density_g_per_cm3": {"mean": 2.323, "standard_error": 0.057, "cells": 6}, "youngs_modulus_gpa": {"mean": 69.722, "standard_error": 3.637, "cells": 6}, "refractive_index": {"mean": 1.48, "standard_error": 0.016, "cells": 4}, "static_dielectric_constant": {"mean": 4.44, "standard_error": 0.15, "cells": 4}, "tauc_gap_ev": {"mean": 7.165, "standard_error": 0.036, "cells": 4}, "mean_coordination": {"mean": 4.173, "standard_error": 0.043, "cells": 6}, "mean_bond_length_angstrom": {"mean": 1.74, "standard_error": 0.009, "cells": 6}, "formation_energy_ev_per_atom": {"mean": -2.921, "standard_error": 0.005, "cells": 6}, "reuss_lower_bound_on_youngs_modulus_gpa": 61.499, "neighbours": {"Na": {"O": {"number": 5.25, "median_distance_angstrom": 2.457}}, "O": {"Na": {"number": 0.321, "median_distance_angstrom": 2.457}, "Si": {"number": 1.957, "median_distance_angstrom": 1.623}}, "Si": {"O": {"number": 4.037, "median_distance_angstrom": 1.623}}}, "spectrum": {"note": "Near and below the gap it includes the defect states that so fast a quench leaves.", "photon_energy_ev": [6.2, 6.7, 7.2, 7.7, 8.2, 8.7, 9.2, 9.7, 10.2], "epsilon_2": [0.012, 0.028, 0.047, 0.086, 0.158, 0.283, 0.48, 0.727, 0.97]}, "notes_on_the_results": {"remarks": ["HSE06's highest filled and lowest empty levels at Γ, which may be a defect's, lie 5.17, 5.80, 5.98, 5.19 eV apart in the cells. It puts the six levels on each side of the gap 1.07 eV further apart, on average, than r²SCAN does.", "Tauc's line is fitted to the cells' mean r²SCAN spectrum of independent electrons, raised by that much, where α is 30,000 to 200,000 cm⁻¹. α first reaches 10,000 cm⁻¹ at 7.20 eV and 100,000 cm⁻¹ at 9.00 eV.", "The cells' own indices are 1.463, 1.502, 1.512, 1.444, and those cells' mean density is 2.317 g/cm³."]}, "run_times": ["melt and quench on the learned potential PET-MAD-S 1.6 (with VASP's single points, to correct its pressure), 4 runs (99 to 102 atoms): 3,911 to 7,192 s each on 4 vCPUs (AMD EPYC, Intel Xeon).", "r²SCAN+rVV10 relaxation in VASP, 6 runs (99 to 102 atoms): 527 to 1,505 s each on 16 vCPUs (AMD EPYC, Intel Xeon).", "r²SCAN response to a field in VASP, 4 runs (99 to 102 atoms): 1,385 to 2,075 s each on 16 vCPUs (AMD EPYC).", "r²SCAN response to a field in VASP (again, by damped steps, as the Born charges had missed their sum rule), 3 runs (99 to 102 atoms): 953 to 2,280 s each on 16 vCPUs (AMD EPYC, Intel Xeon).", "r²SCAN+rVV10 force constants in VASP, 4 runs (99 to 102 atoms): 1,173 to 1,344 s each on 16 vCPUs (AMD EPYC, Intel Xeon).", "r²SCAN+rVV10 elastic constants in VASP, 6 runs (99 to 102 atoms): 1,652 to 2,419 s each on 16 vCPUs (AMD EPYC, Intel Xeon).", "HSE06 levels in VASP, 4 runs (99 to 102 atoms): 138 to 182 s each on 16 vCPUs (AMD EPYC, Intel Xeon).", "r²SCAN optical spectrum in VASP, 4 runs (99 to 102 atoms): 458 to 611 s each on 16 vCPUs (AMD EPYC, Intel Xeon).", "melt and quench on the learned potential PET-MAD-S 1.6, 2 runs (102 atoms): 3,162 to 3,331 s each on 4 vCPUs (Intel Xeon)."]}